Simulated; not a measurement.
{"formula": "NbSeS", "space_group": "P6_3mc", "property": "refractive index and optical absorption", "method": {"name": "r²SCAN+rVV10 by independent particles, moved to HSE06's gap, without excitons, local fields, phonons or spin–orbit coupling", "program": "dft", "known_error": "We have no test on magnets, and in our tests on 54 other crystals with direct gaps over 1.2 eV, it missed the refractive index measured below the gap by 3% on average."}, "notes": ["The onsets share the error of HSE06's gap. In our one test on a magnet of a 4d or 5d metal HSE06's gap was about 2 eV wider than the measured one, and in 44 magnetic insulators of 3d metals it missed by 0.7 eV on average.", "The remaining notes are on the crystal's structure and ground state.", "r²SCAN+rVV10 can choose the wrong magnetic order, or give one to a crystal that really has none."], "caution": "Some of these results are doubtful; see the notes after them.", "values": {"refractive_index_at_long_wavelengths": 4.7, "electronic_permittivity": 22.1, "refractive_index_at_589_nm": 2.87, "refractive_index_at_589_nm_by_polarisation": {"across c": 3.05, "along c": 2.47}, "birefringence_at_long_wavelengths": 1.726, "birefringence_at_589_nm": 0.717, "abbe_number": null, "onset_of_direct_absorption_at_1_per_μm_eV": 0.64, "onset_above_band_gap_eV": 0.04, "onset_of_direct_absorption_at_10_per_μm_eV": 0.68, "direct_absorption_at_589_nm_per_μm": 14, "efficiency_of_an_ideal_solar_cell_0.5_μm_thick_by_direct_absorption_percent": 18.6}, "structure": {"cell": {"a": 3.404, "c": 12.483}, "sites": [["Nb", "2a", 0, 0, 0], ["Se", "2b", "1/3", "2/3", 0.1375], ["S", "2b", "1/3", "2/3", 0.8793]], "relaxed_in": "r²SCAN+rVV10", "starting_structure": "a calculated one from the Open Quantum Materials Database"}, "ground_state": {"method": "r²SCAN+rVV10", "program": "dft", "energy_above_hull_meV_per_atom": 10, "magnetic_order": "antiferromagnetic"}, "notes_on_the_results": {"notes": ["Every transition is moved up by 0.36 eV, which makes the least direct gap 0.64 eV, as in HSE06. The band gap in HSE06 is 0.60 eV, and without phonons nothing is absorbed between the two.", "The transition across r²SCAN+rVV10's least direct gap is weak: its Kane energy 2|p|²/m is 0.43 eV, as a mean over polarisations (0.64 across c and 0.00 along c). The first transition at that point whose mean Kane energy is 1 eV or more lies 0.83 eV higher. But absorption is strong just above that gap, so the transition across the least direct gap doesn't describe the edge.", "The polarisations' onsets lie close together: their spread, from where one reaches 1 per μm to where all do, is 0.06 eV.", "Up to 8 eV, the mean ε₂, smoothed by 0.1 eV, has peaks of 31 at 0.8 eV, 12 at 3.3 eV, 15 at 4.5 eV and 13 at 5.7 eV.", "Light of 589 nm lies above the direct gap, so the index there is the real part of a complex one, which we haven't tested and which can change fast with the wavelength. The mean index rises by 0.3854 from 656 to 486 nm, for an Abbe number of 4.9, which doesn't count, since the crystal absorbs at or near those wavelengths.", "Sunlight (AM1.5G) offers 62.2 mA/cm² above the band gap of 0.60 eV, of which a film 500 nm thick on a mirror, with no reflection at its front, absorbs 61.1. With only the radiative loss of a perfect absorber with that gap, a film's efficiency would be 18.6%. That is as uncertain as the absorption near the edge.", "The shift exceeds the gap that it corrects, so the strength of the absorption near the edge is uncertain. Where that absorption is strong, the index is uncertain too, even at long wavelengths. In a magnet one shift for all transitions is crude, and those within an ion's own shell, which colour many such crystals, are missing. Its magnetic order, with its orbitals, has less symmetry than the given structure, and so adds to any difference between polarisations. Domains, or warmth, would average that part out. Local fields would lower the index and the absorption most for light polarised perpendicular to its layers. In our tests on four layered semiconductors, that index less the one within the layers was 0.2 to 0.6 too high, so a large birefringence may be half the real one, and a small one many times too small or of the wrong sign.", "The order of its spins splits polarisations that the given structure makes alike, so the spread of the onsets is unsure, and the birefringence may owe something to that order.", "HSE06 can hold up moments and open a false gap in a compound of a 4d or 5d metal that is really a metal, as many ruthenates and molybdates are.", "The remaining notes are on the crystal's structure and ground state.", "In its magnetic order, a distortion shifts atoms by up to 0.02 Å, which is averaged out in the structure that is given.", "Calculated moments can open a gap as narrow as this crystal's in one that is really a metal, as r²SCAN's do in TaSe₂, though a real gap may also be wider."]}, "run_times": {"this_property": ["HSE06 single point with band energies, 2 runs (24 atoms, 24 k-points, spin-polarised): 2.4 min (bands at 4 k-points) and 2.9 min (bands at 10 k-points) on 32 vCPUs (Intel Xeon).", "PBEsol+U single point (24 atoms, 6 k-points, spin-polarised): 36 s on 4 vCPUs (Intel Xeon).", "HSE06 single point (24 atoms, 24 k-points, spin-polarised): 44 s on 32 vCPUs (Intel Xeon).", "r²SCAN+rVV10 single point with independent-particle optics (24 atoms, 256 k-points, 275 bands, k·p interpolation between the k-points, spin-polarised): 9.2 min on 16 vCPUs (Intel Xeon).", "r²SCAN+rVV10 single point with independent-particle optics (24 atoms, 256 k-points, 1 k-point for the optics, 70 empty bands, spin-polarised): 1.9 min on 16 vCPUs (AMD EPYC).", "Together these used 6.2 vCPU-hours."]}}